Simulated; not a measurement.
{"formula": "Y3MnGa12", "space_group": "P4/mmm", "property": "Bader charges", "method": {"name": "r²SCAN, with Bader's analysis of the density", "program": "our DFT code", "known_error": "In our tests on over 100 crystals, our DFT code's and VASP's mean charges of an element differed by 0.01 e in the median, and by about 0.3 e at most, in perchlorates, where our DFT code's match a calculation with all the electrons."}, "notes": ["Sites are numbered by element in the order of the structure's list, and are given only where an element's atoms differ by 0.05 e or more.", "A Bader charge is not an oxidation state: in a salt it's usually smaller, and in an alloy it also counts how the atoms share the space.", "Our own script averages the atoms' charges, and gives any maximum of the density on a bond between two like atoms of a non-metal or metalloid to those atoms.", "Electrons between the atoms, as in an electride, count as an atom's unless the density has a maximum there.", "The remaining notes are on the crystal's structure and ground state.", "r²SCAN can give a metal moments that are too large, or that the real one lacks, and can choose the wrong order."], "values": {"mean_charges_e": {"Y": 1.48, "Mn": 0.51, "Ga": -0.41}, "charges_of_unlike_sites_e": {"Ga1": -0.48, "Ga2": -0.23, "Ga3": -0.51, "Ga4": -0.48, "Ga5": -0.33}, "mean_basin_volumes_Å3": {"Y": 15.2, "Mn": 13.4, "Ga": 19.5}}, "structure": {"cell": {"a": 4.191, "c": 16.671}, "sites": [["Y", "1a", 0, 0, 0], ["Y", "2g", 0, 0, 0.2606], ["Mn", "1b", 0, 0, 0.5], ["Ga", "1c", 0.5, 0.5, 0], ["Ga", "1d", 0.5, 0.5, 0.5], ["Ga", "2h", 0.5, 0.5, 0.2489], ["Ga", "4i", 0, 0.5, 0.1297], ["Ga", "4i", 0, 0.5, 0.3914]], "relaxed_in": "r²SCAN", "starting_structure": "a calculated one from the Alexandria database"}, "ground_state": {"method": "r²SCAN", "program": "our DFT code", "energy_above_hull_meV_per_atom": 73, "magnetic_order": "ferromagnetic"}, "run_times": {"this_property": ["Our DFT code, r²SCAN single point with Bader charges (16 atoms, 288 k-points, spin-polarised): 42 s on 16 vCPUs (Intel Xeon)."]}}